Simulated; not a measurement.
{"formula": "SrNiOS", "space_group": "P4/nmm", "property": "electric field gradients and quadrupole couplings", "method": {"name": "r²SCAN", "program": "our DFT code", "known_error": "In our tests on 74 crystals, none a known magnet or with a U, 83 quadrupole couplings lay typically 10% from the measured ones, but small ones can be far off, and in four salts with nearly degenerate d orbitals Fe's Mössbauer splittings were mostly 1.6 to 3 times too large."}, "notes": ["The gradients are for atoms at rest. Vzz is the tensor's principal value of largest size. A coupling is the size of eQVzz/h, for the isotope's tabulated quadrupole moment Q (Stone, IAEA, INDC(NDS)-0833, 2021).", "The gradient at Ni is less sure than the known error says. In our repeats of gradients over 0.3 × 10²¹ V/m² that passed our other checks, our DFT code's and VASP's sizes differed by over a quarter at 17 of 48 sites of Ni and 12 of 44 of Ir, against 4% of all others.", "The gradients are those of the magnetic state, whose order, uneven filling of the orbitals or slight distortion can give a site a gradient or an asymmetry that the structure's symmetry forbids. Where it makes a site's atoms differ, the largest is given. An NQR line leaves out the hyperfine field of that order, which would split it.", "The remaining notes are on the crystal's structure and ground state.", "r²SCAN can choose the wrong magnetic order, or give one to a crystal that really has none."], "caution": "The crystal's structure or ground state is in some doubt; see the notes after the results.", "values": {"sites": {"Sr": {"Vzz_1e21_V_per_m2": 9.73, "asymmetry": 0.02, "isotope": "87Sr", "quadrupole_coupling_size_MHz": 71.8, "highest_NQR_line_MHz": 12.0}, "Ni": {"Vzz_1e21_V_per_m2": 5.18, "asymmetry": 0.15, "isotope": "61Ni", "quadrupole_coupling_size_MHz": 20.3, "highest_NQR_line_MHz": 10.2}, "O": {"Vzz_1e21_V_per_m2": -2.05, "asymmetry": 0.3, "Vzz_axis": "along c", "isotope": "17O", "quadrupole_coupling_size_MHz": 1.27, "highest_NQR_line_MHz": 0.375}, "S": {"Vzz_1e21_V_per_m2": 7.79, "asymmetry": 0.01, "isotope": "33S", "quadrupole_coupling_size_MHz": 13.1, "highest_NQR_line_MHz": 6.53}}}, "structure": {"origin_choice": 2, "cell": {"a": 4.04, "c": 8.425}, "sites": [["Sr", "2c", 0.25, 0.25, 0.2977], ["Ni", "2c", 0.25, 0.25, 0.9361], ["O", "2a", 0.75, 0.25, 0], ["S", "2c", 0.25, 0.25, 0.6596]], "relaxed_in": "r²SCAN", "starting_structure": "a calculated one from the Open Quantum Materials Database"}, "ground_state": {"method": "r²SCAN", "program": "our DFT code", "energy_above_hull_meV_per_atom": 210, "magnetic_order": "antiferromagnetic"}, "notes_on_the_results": {"notes": ["By Löwdin's projections, O's p orbital along the axis of Vzz holds 1.74 electrons, and the two across it 1.70 each on average. These counts move charge from anions to cations, so they compare only between sites with like neighbours, and to about 0.03 electron. In our tests an imbalance of under 0.2 electron followed the gradient poorly.", "The remaining notes are on the crystal's structure and ground state.", "Without a U, the gap in r²SCAN of a compound with moments on an open d shell can be several times too narrow."]}, "run_times": {"this_property": ["Our DFT code, r²SCAN single point with electric field gradients (16 atoms, 150 k-points, spin-polarised): 24 s on 16 vCPUs (AMD EPYC).", "Our DFT code, r²SCAN single point (16 atoms, 150 k-points, spin-polarised): 35 s on 16 vCPUs (AMD EPYC).", "Together these used 16 vCPU-minutes."]}}